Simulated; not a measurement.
{"formula": "Hf3TiSb2As2", "space_group": "P3m1", "property": "Mössbauer parameters", "of": {"nucleus": "121Sb"}, "method": {"name": "r²SCAN", "program": "dft", "known_error": "In our tests its isomer shifts missed 16 measured ones by 0.5 mm/s on average, and its quadrupole couplings missed 83 measured ones of various elements, three of them Sb's, by 10% in the median."}, "notes": ["The parameters are for atoms at rest. Velocities are for the γ ray of 37.13 keV. The coupling is eQVzz, for the ground level's tabulated quadrupole moment Q of −543 mb (Stone, IAEA, INDC(NDS)-0833, 2021). A site's number counts its element's sites in the structure's order.", "The isomer shift is against InSb, from the density at the nucleus by a straight line that is fitted to the measured shifts of 16 sites. In our tests that line put InSb itself at +0.47 mm/s, and not at zero. How well it ranks similar crystals hasn't been tested.", "Spin–orbit coupling is left out, which can move the gradients at and beside Hf and Sb. In our tests it moved some heavy elements' by next to nothing, and Bi's in Bi₂Se₃ by over half."], "structure": {"cell": {"a": 3.866, "c": 13.002}, "sites": [["Hf", "1a", 0, 0, 0], ["Hf", "1a", 0, 0, 0.29], ["Hf", "1b", "1/3", "2/3", 0.5113], ["Ti", "1b", "1/3", "2/3", 0.792], ["Sb", "1a", 0, 0, 0.6566], ["Sb", "1b", "1/3", "2/3", 0.1453], ["As", "1c", "2/3", "1/3", 0.4006], ["As", "1c", "2/3", "1/3", 0.8892]], "relaxed_in": "r²SCAN", "starting_structure": "a calculated one from the Open Quantum Materials Database"}, "values": {"sites": {"Sb1": {"isomer_shift_mm_per_s": 1.4, "quadrupole_coupling_mm_per_s": 1.73, "Vzz_1e21_V_per_m2": -3.94, "asymmetry": 0, "Vzz_axis": "along c"}, "Sb2": {"isomer_shift_mm_per_s": 1.74, "quadrupole_coupling_mm_per_s": 1.02, "Vzz_1e21_V_per_m2": -2.32, "asymmetry": 0, "Vzz_axis": "along c"}}, "mean_isomer_shift_mm_per_s": 1.57}, "ground_state": {"method": "r²SCAN", "program": "dft", "energy_above_hull_meV_per_atom": 1, "magnetic_order": "none"}, "notes_on_the_results": {"notes": ["By Löwdin's projections, Sb1's valence shell holds 1.56 s and 3.75 p electrons, of which the p orbital along the axis of Vzz holds 1.29 electrons, and the two across it 1.23 each on average; Sb2's valence shell holds 1.49 s and 3.73 p electrons, of which the p orbital along the axis of Vzz holds 1.28 electrons, and the two across it 1.22 each on average. These counts move charge from anions to cations, so they compare only between sites with like neighbours, and to about 0.03 electron. In our tests an imbalance of under 0.2 electron followed the gradient poorly. In a few test crystals an s electron was worth about −19 mm/s of shift, and a p electron +1."]}, "run_times": {"this_property": ["r²SCAN single point with electric field gradients, 2 runs (8 atoms): 21 s (1,445 k-points) and 42 s (3,024 k-points) on 16 vCPUs (AMD EPYC).", "r²SCAN single point (8 atoms, 676 k-points): 43 s on 4 vCPUs (AMD EPYC).", "Together these used 20 vCPU-minutes."]}}